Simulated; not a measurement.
{"formula": "PdCu4Au", "space_group": "P2_1/m", "property": "plasma frequency and Fermi velocity", "method": {"name": "r²SCAN", "program": "The DFT code and BoltzTraP2 26.3.1", "known_error": "In our tests on 28 metals, its plasma frequencies missed the measured ones by 13% in the median and were mostly too high, most of all in the magnets Fe and FeSn, at 1.7 and 2.6 times the measured."}, "notes": ["BoltzTraP2 interpolated the bands from 7286 irreducible k-points. The sums over the Fermi surface are at 300 K, without spin–orbit coupling. The plasma frequency is Drude's, unscreened. All electrons are taken to have one mean free path λ, which isn't calculated. Correlations that make electrons heavier are left out."], "caution": "The crystal's structure or ground state is in some doubt; see the notes after the results.", "structure": {"cell": {"a": 5.165, "b": 4.151, "c": 7.707, "beta": 108.17}, "sites": [["Pd", "2e", 0.1139, 0.25, 0.418], ["Cu", "2e", 0.0854, 0.25, 0.0776], ["Cu", "2e", 0.1434, 0.25, 0.7691], ["Cu", "2e", 0.5958, 0.25, 0.0929], ["Cu", "2e", 0.619, 0.25, 0.4175], ["Au", "2e", 0.6369, 0.25, 0.7604]], "relaxed_in": "r²SCAN", "starting_structure": "a calculated one from the Alexandria database"}, "values": {"plasma_frequency_eV": 6.5, "rms_fermi_velocity_1e5_m_per_s": 8.82, "resistivity_times_mean_free_path_1e-16_ohm_m2": 10.6, "lowest_plasma_frequency_eV": 6.22, "highest_plasma_frequency_eV": 6.85, "resistivity_times_mean_free_path_along_best_axis_1e-16_ohm_m2": 9.83, "resistivity_times_mean_free_path_along_worst_axis_1e-16_ohm_m2": 11.4}, "ground_state": {"method": "r²SCAN", "program": "dft", "energy_above_hull_meV_per_atom": 38, "magnetic_order": "none"}, "notes_on_the_results": {"notes": ["The plasma frequency is 6.85 eV at 4° from a, 6.42 along b and 6.22 at 4° from the normal to the ab plane, with a root mean square of 6.50. On their own k-mesh, these sums have 0.27 states per eV and atom at the Fermi level.", "The resistivity times λ is 9.83 × 10⁻¹⁶ Ω m² at 4° from a, 10.7 along b and 11.4 at 4° from the normal to the ab plane, with a harmonic mean of 10.6.", "The remaining notes are on the crystal's structure and ground state.", "Started from a learned potential's guess instead, DFT relaxes the crystal into another form, with space group P2_1/m and 13.12 Å³ per atom, which is 9 meV per atom lower, and which the energy above the hull doesn't count."]}, "run_times": {"this_property": ["r²SCAN single point with band energies, 23 runs (12 atoms, 280 k-points): from 15 s (bands at 144 k-points) to 73 s (bands at 320 k-points) on 16 vCPUs, summing to 15 min.", "BoltzTraP2, band interpolation and Boltzmann transport, 4 runs (12 atoms): from 13 s (6 bands, 144 irreducible k-points) to 46 s (8 bands, 2,599 irreducible k-points) on 4 vCPUs (AMD EPYC), summing to 90 s.", "BoltzTraP2, band interpolation and Boltzmann transport (12 atoms, 8 bands, 7,286 irreducible k-points): 2.3 min on 32 vCPUs (Intel Xeon).", "Together these used 5.2 vCPU-hours."]}}